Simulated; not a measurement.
{"formula": "Y5Sn13", "space_group": "Immm", "property": "plasma frequency and Fermi velocity", "method": {"name": "r²SCAN", "program": "The DFT code and BoltzTraP2 26.3.1", "known_error": "In our tests on 28 metals, its plasma frequencies missed the measured ones by 13% in the median and were mostly too high, most of all in the magnets Fe and FeSn, at 1.7 and 2.6 times the measured."}, "notes": ["BoltzTraP2 interpolated the bands from 1587 irreducible k-points. The sums over the Fermi surface are at 300 K, without spin–orbit coupling. The plasma frequency is Drude's, unscreened. All electrons are taken to have one mean free path λ, which isn't calculated. Correlations that make electrons heavier are left out.", "The remaining notes are on the crystal's structure and ground state.", "r²SCAN puts grey tin, the reference for Sn, about 0.1 eV per atom too far below white tin, the metal (against the real difference in Mehl et al., arXiv:2010.07168). So a metal's formation energy can be about 0.1 eV too high for each Sn atom, as our fit to measured intermetallics also finds, with a wide scatter. That changes its energy above the hull only where elemental Sn is a competing phase."], "values": {"plasma_frequency_eV": 3.77, "rms_fermi_velocity_1e5_m_per_s": 6.28, "resistivity_times_mean_free_path_1e-16_ohm_m2": 24.2, "lowest_plasma_frequency_eV": 1.9, "highest_plasma_frequency_eV": 4.63, "resistivity_times_mean_free_path_along_best_axis_1e-16_ohm_m2": 16.8, "resistivity_times_mean_free_path_along_worst_axis_1e-16_ohm_m2": 70.5}, "structure": {"cell": {"a": 4.375, "b": 4.42, "c": 49.05}, "sites": [["Y", "2a", 0, 0, 0], ["Y", "4i", 0, 0, 0.3974], ["Y", "4j", 0.5, 0, 0.3279], ["Sn", "2c", 0.5, 0.5, 0], ["Sn", "4i", 0, 0, 0.1164], ["Sn", "4i", 0, 0, 0.2204], ["Sn", "4i", 0, 0, 0.2792], ["Sn", "4j", 0.5, 0, 0.0526], ["Sn", "4j", 0.5, 0, 0.1569], ["Sn", "4j", 0.5, 0, 0.4477]], "relaxed_in": "r²SCAN", "starting_structure": "a guess, made by putting other elements into another crystal's structure, and relaxing or resizing it with learned potentials"}, "ground_state": {"method": "r²SCAN", "program": "dft", "energy_above_hull_meV_per_atom": 12, "magnetic_order": "none"}, "notes_on_the_results": {"notes": ["The plasma frequency is 4.63 eV along a, 4.20 along b and 1.90 along c, with a root mean square of 3.77. On their own k-mesh, these sums have 0.36 states per eV and atom at the Fermi level.", "The resistivity times λ is 16.8 × 10⁻¹⁶ Ω m² along a, 19.9 along b and 70.5 along c, with a harmonic mean of 24.2."]}, "run_times": {"this_property": ["r²SCAN single point with band energies, 10 runs (18 atoms, 121 k-points): from 20 s (bands at 49 k-points) to 99 s (bands at 651 k-points) on 16 vCPUs (AMD EPYC), summing to 10 min.", "BoltzTraP2, band interpolation and Boltzmann transport, 5 runs (18 atoms, 9 bands): from 4 s (49 irreducible k-points) to 16 s (1,587 irreducible k-points) on 4 vCPUs (AMD EPYC), summing to 38 s.", "Together these used 2.8 vCPU-hours."]}}